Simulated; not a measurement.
{"film": "amorphous La₂O₃", "guest": "Ag", "charge": "0", "method": "Plane-wave PAW DFT in our DFT code, at Γ, in fixed periodic cells with one added atom of the guest. Many starts were proposed by a learned potential, and r²SCAN found every structure here, with a cutoff of 330 eV, coarse grids and a held total spin. Energies are single points at those structures, with a free spin and the program's search for lower electronic states, in r²SCAN, r²SCAN+rVV10 and PBEsol at 570 eV, and in HSE06 and DD-PBE0 at 510 eV. (The cutoffs are smooth, and the program's warnings quote their upper ends, 10% higher.) Another method may prefer another site, spin or path than r²SCAN's. DD-PBE0 is PBE0 with 1/ε∞ of exact exchange, here 0.24. A full shell with a wide gap was tested for a magnetic state only in r²SCAN. There is no spin–orbit coupling, and no thermal or zero-point term. A cell's highest filled and lowest empty Kohn–Sham levels are given where they lie at the guest, shifted for its images, which can put them outside the gap.", "cells": "The film is modelled by 6 periodic cells, with no surface, which were chosen from 9 for a low energy and a wide gap. First the learned potential PET-MAD-S 1.6 quenched them from the melt at a median rate of about 400 K/ps, with springs to keep hot anions from pairing. r²SCAN, in an earlier build of our DFT code, then aged each by keeping whichever of over 100 local disturbances lowered it, and r²SCAN+rVV10 relaxed it to zero stress. This record uses 2 of them. Cell 2 is left out, as its film partly crystallised during the searches.", "check_against_measurements": "This film and charge haven't been checked. In the method's main check, which it missed, singly charged ions' barriers in SiO₂ and As₂Se₃ were about a quarter too low. Six looser comparisons were from 56% too low to 31% too high, and four disputed or doubtful measurements were missed by factors of 2 to 9.", "known_errors": "Cells' barriers scatter by a median 21% of their mean. A missed chain leaves a barrier too high, and a missed site too low. Searched twice as hard from another seed, 11 barriers under 2.8 eV moved by a mean of 7% (37% at worst). Higher ones are usually too high: 11 moved by a mean of 12% (39% at worst), mostly downwards. The RPA, at r²SCAN's structures, differed from 113 full shells' barriers by a mean of 4%, and VASP's r²SCAN from 14 barriers by 1%. In cells four times as large, 9 barriers at charge +1 moved by a mean of 1.4%, and 3 other saddles weren't found again. Real films have rarer and deeper traps, and other defects, than a few small cells do.", "film_alone": {"atoms_in_a_cell": {"La": 42, "O": 63}, "density_g_per_cm3": 6.2, "r²SCAN_permittivity_at_Γ_as_a_median_of_three_cells": {"static": 26.45, "optical": 4.24}, "gap_at_Γ_eV": {"r²SCAN": 3.77, "r²SCAN+rVV10": 3.68, "PBEsol": 3.3, "HSE06": 4.79, "DD-PBE0": 5.44}}, "definitions": "A cell's barrier is the highest top on the lowest chain of hops found that takes the guest from its lowest site to a site at least 10 Å away, and counts from the lowest site. The search, in r²SCAN, pulled the guest from the low sites in many directions, ran elastic bands between some of them, converged the saddles that mattered, and relaxed to both sides of each. The other methods were run only at the first site and r²SCAN's one or two highest tops, so they can miss their own highest. It's that atom's own barrier, with no field and no other defect. The charge is the whole cell's, and the barrier has no correction for its images. The film's strain energy is that of its atoms as they stand, with the guest taken away, over the untouched film. Its lasting change compares the last site with the first, each emptied and relaxed. Two of the film's atoms count as bonded up to 0.33 Å over their covalent radii's sum, unless both are Si, Ge, B or P and they share two or more N, O or C neighbours. A bond is listed as broken or made only if their distance also changes by over 0.5 Å, and a metal's contacts with metals, Si or Ge aren't listed.", "this_charge's_mean_energy_over_the_stablest_at_mid-gap_eV": {"r²SCAN": 0.93, "HSE06": 1.01}, "methods_spread_percent_of_r²SCAN's": 15, "methods_agree_on_the_cells'_order": true, "by_cell": {"cell 1": {"search": "243 pulls and 5 bands met 89 sites and 32 converged saddles, in 16,227 force calls, of which the last 4,375 gained little or nothing.", "r²SCAN": {"lowest_site": {"film's_bonds_changed": {"broken": {"La–O": 23}, "made": {"La–O": 22}}, "neighbours_Å": "O 2.26, O 2.49, La 3.08, La 3.65", "guest's_Bader_charge_e": -0.02, "cell's_moment_μB": 1.0, "guest's_Hirshfeld_moment_μB": 0.33, "highest_filled_level": {"over_the_film's_valence_edge_eV": 1.51, "share_on_the_guest": 0.42}, "lowest_empty_level": {"over_the_film's_valence_edge_eV": 2.51, "share_on_the_guest": 0.39}, "film's_strain_energy_eV": 0.17, "atoms_within_3.6_Å_of_the_guest_xyz": "O -1.51 0.59 1.57; O -0.43 -1.82 -1.65; O -1.56 1.70 -1.91; La 1.71 -0.91 -2.40; O -1.12 -2.39 1.64; La -1.77 2.62 0.46; O 2.38 -2.15 -0.44; La -0.36 -0.70 3.21; O 1.80 -1.58 2.52"}, "highest_top": {"distance_from_the_lowest_site_Å": 5.4, "film's_bonds_changed_since_then": {"broken": {"La–O": 22}, "made": {"La–O": 27}}, "neighbours_Å": "O 2.30, O 2.36, La 2.95, La 3.01, La 3.77", "guest's_Bader_charge_e": -0.05, "cell's_moment_μB": 1.0, "guest's_Hirshfeld_moment_μB": 0.37, "highest_filled_level": {"over_the_film's_valence_edge_eV": 1.54, "share_on_the_guest": 0.44}, "lowest_empty_level": {"over_the_film's_valence_edge_eV": 2.45, "share_on_the_guest": 0.41}, "film's_strain_energy_eV": 2.05}, "hops": [{"top_eV": 2.09, "neighbours_at_the_top_Å": "O 2.25, O 2.36, O 2.58, La 2.89, La 3.04, La 3.14", "next_site_eV": 1.69, "neighbours_there_Å": "O 2.24, O 2.36, O 2.56, La 2.88, La 2.95, La 3.40", "guest_moves_Å": 3.4, "film's_largest_move_Å": 1.5, "lesser_sites_passed": 1}, {"top_eV": 2.18, "neighbours_at_the_top_Å": "O 2.20, O 2.43, La 2.94, La 2.99, La 3.20", "next_site_eV": 0.75, "neighbours_there_Å": "O 2.29, O 2.47, O 2.62, La 3.14, La 3.17, La 3.85", "guest_moves_Å": 3.5, "film's_largest_move_Å": 1.5, "lesser_sites_passed": 2}, {"top_eV": 2.03, "top_is": "the highest point of a pull or a band, as no saddle converged", "neighbours_at_the_top_Å": "O 2.18, O 2.28, O 2.49, O 2.54, La 2.88, La 3.09", "next_site_eV": 1.01, "neighbours_there_Å": "O 2.40, O 2.56, O 2.62, La 2.99, La 2.99, La 3.12, La 3.56", "guest_moves_Å": 3.6, "film's_largest_move_Å": 1.7, "lesser_sites_passed": 3}, {"neighbours_at_the_top_Å": "O 2.30, O 2.36, La 2.95, La 3.01, La 3.77", "next_site_eV": 0.59, "neighbours_there_Å": "O 2.15, O 2.25, La 3.12, La 3.32, La 3.53", "guest_moves_Å": 5.0, "film's_largest_move_Å": 1.7, "lesser_sites_passed": 1}, {"top_eV": 1.06, "neighbours_at_the_top_Å": "O 2.20, O 2.29, O 2.48, La 2.93", "next_site_eV": 0.58, "neighbours_there_Å": "O 2.30, O 2.52, O 2.56, La 3.13", "guest_moves_Å": 1.0, "film's_largest_move_Å": 3.1, "lesser_sites_passed": 3}, {"top_eV": 2.03, "neighbours_at_the_top_Å": "O 2.30, O 2.54, La 2.93, La 2.99, La 3.20, La 3.35", "next_site_eV": 1.62, "neighbours_there_Å": "O 2.33, O 2.37, La 3.07, La 3.10, La 3.18, La 3.26, La 3.32", "guest_moves_Å": 4.5, "film's_largest_move_Å": 2.6, "lesser_sites_passed": 3}], "film's_bonds_changed_at_the_end": {"broken": {"La–O": 26}, "made": {"La–O": 26}}, "lasting_change_in_the_film_eV": 0.21}}, "cell 3": {"search": "86 pulls and 6 bands met 43 sites and 4 converged saddles, in 6,184 force calls, of which the last 3,838 gained little or nothing.", "r²SCAN": {"lowest_site": {"film's_bonds_changed": "none", "neighbours_Å": "O 2.22, O 2.70, La 3.14, La 3.22", "guest's_Bader_charge_e": -0.02, "cell's_moment_μB": 1.0, "guest's_Hirshfeld_moment_μB": 0.36, "highest_filled_level": {"over_the_film's_valence_edge_eV": 2.04, "share_on_the_guest": 0.42}, "lowest_empty_level": {"over_the_film's_valence_edge_eV": 2.91, "share_on_the_guest": 0.39}, "film's_strain_energy_eV": 0.22, "atoms_within_3.6_Å_of_the_guest_xyz": "O 0.57 -1.49 1.55; O -1.63 2.12 -0.32; O 1.94 2.26 0.29; O -1.92 -1.74 -1.72; La 2.65 0.81 -1.48; La -2.25 0.63 -2.21; O -0.94 1.83 2.70; La -0.70 -0.64 3.35; La 0.02 3.34 1.09; O -2.73 -0.72 2.11; O 1.83 -0.94 -2.89"}, "highest_top": {"distance_from_the_lowest_site_Å": 4.7, "film's_bonds_changed_since_then": {"broken": {"La–O": 1}, "made": {"La–O": 1}}, "neighbours_Å": "O 2.08, O 2.15, La 2.89, La 3.08", "guest's_Bader_charge_e": 0.13, "cell's_moment_μB": 1.0, "guest's_Hirshfeld_moment_μB": 0.21, "film's_strain_energy_eV": 1.77, "atoms_within_3.6_Å_of_the_guest_xyz": "O 0.18 -2.01 -0.51; O 0.25 2.13 0.15; La 2.33 1.39 -1.01; O -2.75 -0.64 0.95; La -1.15 -2.29 1.58; La -1.79 1.28 2.16; O 2.88 -0.68 -1.89; O 1.18 1.19 -3.16; O -0.62 -0.69 3.47"}, "hops": [{"neighbours_at_the_top_Å": "O 2.08, O 2.15, La 2.89, La 3.08", "next_site_eV": 0.12, "neighbours_there_Å": "O 2.27, O 2.40, La 3.10, La 3.16, La 3.46", "guest_moves_Å": 6.3, "film's_largest_move_Å": 0.4, "lesser_sites_passed": 1}, {"top_eV": 2.22, "next_site_eV": 0.49, "neighbours_there_Å": "O 2.36, O 2.47, La 2.98, La 3.10, La 3.11, La 3.58", "guest_moves_Å": 6.1, "film's_largest_move_Å": 0.6}, {"top_eV": 1.7, "top_is": "the highest point of a pull or a band, as no saddle converged", "next_site_eV": 0.78, "neighbours_there_Å": "O 2.27, O 2.45, La 2.97, La 3.00, La 3.03, La 3.40", "guest_moves_Å": 4.2, "film's_largest_move_Å": 1.4}], "film's_bonds_changed_at_the_end": {"broken": {"La–O": 2}, "made": {"La–O": 2}}, "lasting_change_in_the_film_eV": 0.11}}}, "run_times": ["further relaxations at one charge, in r²SCAN at the searches' cutoff, in our DFT code, 2 runs (106 atoms): 155 to 158 s each on one H100.", "a stretch of the search for hops, in r²SCAN at the searches' cutoff, in our DFT code, 2 runs (106 atoms): 1,466 to 3,588 s each on one H100.", "single points in r²SCAN, with the search for lower states, in our DFT code, 7 runs (105 to 106 atoms): 102 to 1,338 s each on 8 vCPUs (AMD EPYC 9755, Intel Xeon 6975P-C).", "single points in r²SCAN, then r²SCAN+rVV10, then PBEsol, with the search for lower states, in our DFT code, 6 runs (106 atoms): 438 to 767 s each on 8 vCPUs (AMD EPYC 9755, Intel Xeon 6975P-C).", "single points in HSE06, then DD-PBE0, with the search for lower states, in our DFT code, 6 runs (106 atoms): 37 to 58 s each on one H100.", "relaxations of the film with the guest taken out, in r²SCAN at the searches' cutoff, in our DFT code, 2 runs (105 atoms): 633 to 778 s each on 4 vCPUs (AMD EPYC 9755)."]}